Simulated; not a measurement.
{"material": "amorphous InGaZnO₄", "defect": "interstitial Pt", "method": "These results are calculated by density functional theory, in the hybrid HSE06 unless a key names another functional. The film is modelled by 6 periodic cells, with no surface, which were chosen from 8 for a low energy and a wide gap. First the learned potential PET-MAD-S 1.6 quenched them from the melt at about 60 K/ps, with springs to keep hot anions from pairing. r²SCAN then aged each by keeping whichever of over 100 local disturbances lowered it, and r²SCAN+rVV10 relaxed it to zero stress. Plain r²SCAN then relaxed its atoms once more. Each site is a random hollow of a cell. The film only relaxes about the defect, and isn't melted or annealed with it, so an impurity that was there during growth may be bonded otherwise. The search can move the defect by a bond or more, and to another place at each charge. Our plane-wave PAW DFT code relaxed each charge at fixed volume and spin, first in r²SCAN (500 eV) from distorted starts and from the neighbouring charges' structures, and then in HSE06 (450 eV) from the best of those, at the k-point (¼, ¼, ¼), with Γ too for the band edges. Spin–orbit coupling and zero-point motion are left out. Charged cells have Kumagai and Oba's correction, and vertical levels that of Gake et al., both in our own code, with the film's dielectric constants from perturbation theory in r²SCAN, at Γ in one to three of its cells.", "known_error": "In our tests, mostly on vacancies, H and main-group guests in oxides and nitrides, a site's thermodynamic level in HSE06 moved by 0.05 eV in VASP at the same structures (root mean square), by 0.2 in a cell four times as large, and by 0.2 with 60% more starts, which moved a mean of six sites by 0.1. Most hardly moved, and a few by 1 eV or more. Those starts moved HSE06's vertical levels by 0.4 eV, and formation energies in both HSE06 and r²SCAN by 0.2, apart from two sites in Si₃N₄. Where we compared them, HSE06's gaps of such cells lay from about 1.5 eV under measured ones (SiO₂ and AlN) to about 1 over (Nb₂O₅), so whether a level near an edge is in a real film's gap isn't settled.", "check_against_measurements": "In HSE06, eleven vertical levels in amorphous oxides were 0.9 eV from measured absorption, photoemission and detrapping energies (root mean square), which misses our bar of 0.6, though an absorption also has the attraction that these leave out. The error in a change was 1.2 eV, against 2.1 for predicting none. HSE06's thermodynamic levels in two silicate glasses failed against redox potentials in melts: under 80% of pairs were in order, and changes were worse than predicting none. A melt compensates each charge and these cells don't, and the errors follow the defect's charge, by about 1 eV for each unit.", "definitions": "A level is the Fermi level at which two relaxed charges are equal in energy, whatever barrier lies between them. A vertical level keeps the atoms of its first charge, and has no attraction between electron and hole. Each method's edges are its own highest filled and lowest empty levels of the same cell with nothing added. They can be tail states, and they and the film's own traps can lie on the miscoordinated atoms that a fast quench leaves. U is the level at which a charge gains an electron less that at which it loses one. It is given only at sites where every carrier is on or beside the defect, and the spin on the Pt changes in both steps with no bond between anions made or broken, so its mean needn't be the difference of the mean levels. A carrier counts as spread if under about half of it lies in a sphere of 15 atoms' volume. So small a cell can't hold a shallow, hydrogen-like state. A state with no unpaired electron is spin-restricted. Each method has its own state of each charge, which is the lowest that it found, except that one with a spread carrier has to be 0.7 eV lower to count, and one with a carrier trapped elsewhere 0.5 eV. Charges that weren't tried can be lower, as the film itself can trap further carriers. A bond is any contact within 0.45 Å of the covalent radii's sum that no third atom bridges at over 80°. Formation energies have the Fermi level at the method's own valence edge, and exchange atoms with fcc Pt. They leave out what the glass itself gained, where undoing the defect shows a gain. If the Pt held all the change, its formal valence would be the charge. An atom's spin or share is that in its Voronoi cell.", "charges_tried": ["+3", "+2", "+1", "0", "−1"], "charges_left_out_as_too_large_for_the_cell": ["+4"], "site": "1 of 6", "place_angstrom": [9.16, 2.29, 3.7], "the_host_cells_atoms_by_number_of_bonds_in_r2scan": {"Ga": {"4": 6, "5": 8, "6": 1}, "In": {"5": 6, "6": 9}, "O": {"2": 1, "3": 20, "4": 38, "5": 1}, "Zn": {"4": 11, "5": 3, "6": 1}}, "structure_before_relaxing_made_from_the_r2scan_host": {"lattice_angstrom": [[10.942, -0.154, -0.306], [-0.154, 10.827, 0.158], [-0.302, 0.157, 10.75]], "positions_angstrom": {"Ga1": [3.92, 10.62, 8.98], "Ga2": [4.67, 2.75, 1.48], "Ga3": [8.18, 0.43, 5.32], "Ga4": [5.01, 9.77, 6.33], "Ga5": [0.41, 10.18, 9.8], "Ga6": [4.98, 7.7, 8.51], "Ga7": [7.88, 6.59, 10.1], "Ga8": [2.89, 10.76, 1.01], "Ga9": [5.82, 5.01, 3.67], "Ga10": [0.45, 5.38, 10.34], "Ga11": [8.26, 3.6, 6.56], "Ga12": [8.92, 6.56, 2.73], "Ga13": [6.26, 7.88, 3.9], "Ga14": [7.44, 6.81, 6.64], "Ga15": [8.37, 9.06, 1.46], "In16": [-0.2, 1.94, 5.29], "In17": [5.55, 2.37, 5.08], "In18": [5.66, 10.84, 2.97], "In19": [5.35, 5.43, 0.11], "In20": [1.69, 7.91, 7.05], "In21": [1.86, 0.28, 6.72], "In22": [2.35, 1.67, 3.27], "In23": [3.07, 6.03, 2.58], "In24": [0.12, 4.09, 2.6], "In25": [2.75, 7.51, -0.29], "In26": [2.45, 4.02, 5.53], "In27": [0.57, 8.9, 2.4], "In28": [7.82, 9.44, 8.82], "In29": [8.68, 3.73, 10.2], "In30": [10.15, 1.23, 0.97], "O31": [9.84, 9.07, 9.24], "O32": [10.08, 5.34, 3.38], "O33": [4.79, 6.64, 4.02], "O34": [7.09, 9.92, 10.76], "O35": [3.82, 6.34, 9.24], "O36": [3.52, 3.52, 7.54], "O37": [9.29, 3.31, 8.1], "O38": [1.39, 9.42, 11.23], "O39": [9.79, 8.13, 3.26], "O40": [4.58, 4.26, 5.17], "O41": [9.6, 5.67, 9.81], "O42": [1.33, 4.12, 9.21], "O43": [6.87, 3.57, 4.03], "O44": [8.33, 0.29, 7.45], "O45": [0.33, 1.56, 7.42], "O46": [2.93, 1.9, 1.26], "O47": [1.66, 6.07, 0.93], "O48": [4.3, 7.04, 1.15], "O49": [4.81, 9.42, 4.46], "O50": [6.53, 3.07, 7.01], "O51": [3.78, 11.0, 7.17], "O52": [2.11, 4.25, 3.4], "O53": [8.77, 2.26, 5.42], "O54": [2.21, -0.34, 2.62], "O55": [9.93, 10.03, 1.48], "O56": [2.04, 1.89, 5.3], "O57": [8.43, 5.36, 6.09], "O58": [6.29, 0.52, 5.81], "O59": [7.02, 4.96, 10.36], "O60": [2.82, 0.84, 9.75], "O61": [5.72, 6.28, 7.21], "O62": [6.14, 7.41, 10.08], "O63": [4.22, 3.69, 10.53], "O64": [6.76, 8.94, 2.45], "O65": [2.45, 5.96, 6.43], "O66": [1.06, 6.87, 9.0], "O67": [7.18, 8.17, 5.47], "O68": [4.83, 4.52, 2.15], "O69": [5.95, 9.24, 7.88], "O70": [6.26, 1.79, 1.43], "O71": [7.18, 6.3, 3.23], "O72": [4.48, 1.68, 3.42], "O73": [1.47, 9.47, 5.53], "O74": [0.13, 1.08, 10.25], "O75": [8.47, 7.42, 11.72], "O76": [7.66, 0.65, 3.5], "O77": [-0.36, 7.47, 6.56], "O78": [9.75, 10.63, 5.23], "O79": [3.97, 8.96, 9.68], "O80": [1.44, 9.65, 8.36], "O81": [11.18, 1.84, 2.84], "O82": [5.44, 1.08, 9.13], "O83": [4.58, 10.18, 1.33], "O84": [0.31, 4.06, 5.92], "O85": [2.0, 7.68, 3.3], "O86": [8.15, 7.33, 8.29], "O87": [9.11, 3.06, 1.6], "O88": [3.84, 8.24, 6.88], "O89": [8.72, 1.49, -0.64], "O90": [0.32, 3.55, 0.58], "Zn91": [0.23, 3.51, 7.78], "Zn92": [1.79, 2.4, -0.31], "Zn93": [9.68, 1.3, 8.42], "Zn94": [5.19, 4.44, 7.19], "Zn95": [7.72, 2.47, 2.73], "Zn96": [6.65, 0.99, 10.67], "Zn97": [2.66, 5.19, 8.29], "Zn98": [6.65, 1.21, 7.69], "Zn99": [10.31, 8.85, 5.02], "Zn100": [5.57, 8.6, 0.63], "Zn101": [10.29, 5.62, 5.32], "Zn102": [4.0, 2.49, 9.1], "Zn103": [2.89, 9.17, 4.14], "Zn104": [4.2, 6.64, 5.83], "Zn105": [10.15, 7.34, 8.29], "Pt106": [9.16, 2.29, 3.7]}}, "gap_in_hse06_ev": 2.77, "gap_in_r2scan_ev": 1.57, "levels": [{"charges": "+3/+2", "above_valence_edge_in_hse06_ev": 0.82, "below_conduction_edge_in_hse06_ev": 1.95, "above_valence_edge_in_r2scan_ev": 0.04}, {"charges": "+2/+1", "above_valence_edge_in_hse06_ev": 2.87, "below_conduction_edge_in_hse06_ev": -0.1, "above_valence_edge_in_r2scan_ev": 1.85, "notes_on_hse06": ["Here it lies above the conduction edge, so charge +1 is at best metastable."]}, {"charges": "+1/0", "above_valence_edge_in_hse06_ev": 2.4, "below_conduction_edge_in_hse06_ev": 0.37, "above_valence_edge_in_r2scan_ev": 1.5}, {"charges": "0/−1", "above_valence_edge_in_hse06_ev": null, "below_conduction_edge_in_hse06_ev": null, "notes_on_hse06": ["Here there is no value, as a carrier is spread over the cell at charge −1."]}, {"charges": "+2/0", "above_valence_edge_in_hse06_ev": 2.63, "below_conduction_edge_in_hse06_ev": 0.14, "above_valence_edge_in_r2scan_ev": 1.67}], "vertical_levels": [{"from_charge": "+3", "to_charge": "+2", "above_valence_edge_in_hse06_ev": 1.85, "below_conduction_edge_in_hse06_ev": 0.92}, {"from_charge": "+2", "to_charge": "+3", "above_valence_edge_in_hse06_ev": -0.22, "below_conduction_edge_in_hse06_ev": 2.99, "notes_on_hse06": ["Here it lies within the valence band."]}, {"from_charge": "+1", "to_charge": "+2", "above_valence_edge_in_hse06_ev": 1.14, "below_conduction_edge_in_hse06_ev": 1.63}, {"from_charge": "0", "to_charge": "+1", "above_valence_edge_in_hse06_ev": 1.23, "below_conduction_edge_in_hse06_ev": 1.54}], "u_by_charge_in_hse06_ev": {"+2": 2.05, "+1": -0.47}, "states_in_hse06": [{"charge": "+3", "unpaired_electrons": 1, "carriers": "on or beside the defect", "lowest_of_the_charges_tried_at_fermi_levels": "below 0.82 eV", "formation_energy_in_r2scan_ev": -0.47, "correction_included_in_hse06_ev": 1.92, "bonds_of_the_added_Pt": "O at 1.87, O at 1.98, O at 2.03, O at 2.08 Å", "atoms_with_most_spin": [{"atom": "Pt106", "spin": 0.43}, {"atom": "O32", "spin": 0.43, "from_the_added_atom_angstrom": 1.9, "bonds": "Pt at 1.87, Zn at 1.98, In at 2.13 Å"}], "other_minima": [{"uncorrected_energy_over_this_in_hse06_ev": 0.18, "unpaired_electrons": 1}], "unpaired_electrons_tried_in_either_method": [1, 3], "starts": {"HSE06": 2, "r²SCAN": 21}, "largest_force_ev_per_angstrom": 0.006, "relaxed_positions_of_atoms_that_moved_over_0.15_angstrom": {"Ga2": [4.52, 2.82, 1.38], "Ga10": [0.42, 5.53, 10.34], "Ga11": [8.3, 3.57, 6.94], "Ga12": [8.83, 6.42, 2.43], "Ga15": [8.34, 9.08, 1.32], "In20": [1.72, 8.02, 6.82], "In24": [0.44, 4.28, 2.5], "In25": [2.83, 7.62, -0.43], "In27": [0.57, 8.76, 2.5], "In29": [8.73, 3.76, 10.41], "In30": [10.4, 1.06, 1.15], "O31": [9.88, 9.3, 9.03], "O32": [10.43, 4.76, 3.99], "O34": [7.18, 10.03, 10.63], "O37": [9.26, 3.01, 8.4], "O39": [9.93, 7.64, 3.27], "O40": [4.76, 4.26, 5.11], "O42": [1.31, 4.15, 9.42], "O43": [6.89, 3.44, 3.65], "O45": [0.36, 1.41, 7.44], "O47": [1.37, 5.76, 1.25], "O48": [4.17, 6.96, 1.02], "O49": [4.95, 9.32, 4.5], "O52": [2.28, 4.26, 3.51], "O53": [8.78, 2.51, 5.42], "O55": [9.93, 9.91, 1.69], "O57": [8.56, 5.28, 6.38], "O63": [4.1, 3.74, 10.46], "O66": [1.02, 6.9, 9.17], "O67": [7.6, 8.08, 5.34], "O69": [6.06, 9.15, 7.71], "O70": [5.92, 1.65, 1.38], "O72": [4.42, 1.49, 3.63], "O73": [1.67, 9.58, 5.45], "O75": [8.45, 7.49, 11.55], "O80": [1.62, 9.6, 8.37], "O83": [4.46, 9.99, 1.45], "O84": [0.45, 3.98, 6.33], "O87": [9.11, 4.63, 1.98], "O89": [8.51, 1.8, 0.57], "O90": [0.06, 3.23, 0.74], "Zn91": [0.27, 3.29, 8.08], "Zn93": [9.8, 1.0, 8.37], "Zn95": [7.59, 2.15, 2.26], "Zn99": [9.62, 8.63, 4.97], "Zn101": [10.51, 5.56, 5.81], "Zn105": [10.22, 7.53, 8.28], "Pt106": [8.82, 3.82, 3.82]}}, {"charge": "+2", "unpaired_electrons": 0, "carriers": "on or beside the defect", "lowest_of_the_charges_tried_at_fermi_levels": "above 0.82 eV and below 2.63 eV", "formation_energy_in_r2scan_ev": -0.43, "correction_included_in_hse06_ev": 1.03, "bonds_of_the_added_Pt": "O at 2.00, O at 2.01, O at 2.04, O at 2.15, Zn at 2.49 Å", "unpaired_electrons_tried_in_either_method": [0, 2], "starts": {"HSE06": 1, "r²SCAN": 19}, "largest_force_ev_per_angstrom": 0.038, "relaxed_positions_of_atoms_that_moved_over_0.15_angstrom": {"Ga2": [4.53, 2.83, 1.33], "Ga3": [8.12, 0.53, 5.12], "Ga11": [8.27, 3.59, 6.88], "Ga12": [8.93, 6.3, 2.55], "In20": [1.69, 8.03, 6.84], "In24": [0.42, 4.26, 2.53], "In25": [2.83, 7.63, -0.41], "In27": [0.56, 8.82, 2.53], "In29": [8.69, 3.8, 10.42], "In30": [10.37, 1.09, 1.1], "O32": [10.27, 5.13, 3.68], "O37": [9.26, 3.1, 8.36], "O39": [9.78, 7.86, 3.23], "O42": [1.29, 4.15, 9.38], "O43": [6.78, 3.3, 3.67], "O44": [8.28, 0.38, 7.67], "O47": [1.38, 5.74, 1.25], "O48": [4.18, 6.96, 1.03], "O49": [4.94, 9.3, 4.52], "O52": [2.29, 4.25, 3.5], "O53": [8.73, 2.49, 5.4], "O55": [9.95, 9.93, 1.59], "O57": [8.53, 5.3, 6.33], "O59": [6.96, 4.91, 10.11], "O63": [4.09, 3.76, 10.42], "O66": [1.05, 6.88, 9.17], "O67": [7.57, 8.1, 5.37], "O69": [6.06, 9.17, 7.75], "O70": [5.9, 1.63, 1.37], "O71": [7.22, 6.2, 3.35], "O72": [4.39, 1.37, 3.7], "O73": [1.65, 9.6, 5.45], "O76": [7.61, 0.55, 3.35], "O83": [4.47, 9.99, 1.42], "O84": [0.38, 4.04, 6.17], "O87": [8.84, 4.53, 1.83], "O89": [8.49, 1.78, 0.48], "O90": [0.05, 3.25, 0.72], "Zn91": [0.23, 3.43, 7.97], "Zn93": [9.82, 1.12, 8.38], "Zn95": [7.59, 2.13, 2.21], "Zn99": [9.58, 8.69, 5.01], "Zn101": [10.42, 5.61, 5.57], "Pt106": [8.72, 3.79, 3.69]}}, {"charge": "+1", "unpaired_electrons": 1, "carriers": "on or beside the defect", "formation_energy_in_r2scan_ev": 1.42, "correction_included_in_hse06_ev": 0.41, "bonds_of_the_added_Pt": "O at 2.05, O at 2.12, O at 2.15, Zn at 2.42 Å", "atoms_with_most_spin": [{"atom": "Pt106", "spin": 0.56}, {"atom": "O43", "spin": 0.15, "from_the_added_atom_angstrom": 2.1, "bonds": "Ga at 1.87, Zn at 2.09, In at 2.09, Pt at 2.15 Å"}], "other_minima": [{"uncorrected_energy_over_this_in_hse06_ev": 0.1, "unpaired_electrons": 1}], "unpaired_electrons_tried_in_either_method": [1, 3], "starts": {"HSE06": 2, "r²SCAN": 15}, "largest_force_ev_per_angstrom": 0.027, "relaxed_positions_of_atoms_that_moved_over_0.15_angstrom": {"Ga2": [4.56, 2.83, 1.29], "Ga3": [8.12, 0.52, 5.08], "Ga11": [8.25, 3.58, 6.85], "Ga12": [8.98, 6.27, 2.58], "Ga13": [6.41, 7.77, 3.91], "Ga15": [8.45, 8.95, 1.6], "In18": [5.54, 10.71, 3.01], "In20": [1.66, 8.03, 6.88], "In24": [0.37, 4.36, 2.54], "In27": [0.54, 8.86, 2.56], "In29": [8.73, 3.8, 10.43], "In30": [10.4, 1.12, 1.07], "O32": [10.53, 5.68, 3.51], "O37": [9.27, 3.13, 8.33], "O39": [9.56, 8.12, 3.15], "O43": [6.75, 3.33, 3.74], "O44": [8.27, 0.36, 7.83], "O47": [1.47, 5.78, 1.17], "O49": [4.92, 9.3, 4.54], "O52": [2.27, 4.26, 3.47], "O57": [8.51, 5.29, 6.29], "O59": [6.99, 4.91, 10.18], "O63": [4.13, 3.76, 10.39], "O67": [7.54, 8.08, 5.39], "O69": [6.06, 9.16, 7.78], "O70": [5.91, 1.63, 1.37], "O71": [7.26, 6.15, 3.34], "O72": [4.4, 1.33, 3.74], "O73": [1.63, 9.59, 5.47], "O76": [7.61, 0.51, 3.32], "O83": [4.48, 10.0, 1.41], "O84": [0.34, 4.07, 6.08], "O87": [9.06, 4.44, 1.84], "O89": [8.51, 1.78, 0.46], "O90": [0.13, 3.3, 0.69], "Zn93": [9.84, 1.15, 8.35], "Zn95": [7.57, 2.15, 2.23], "Zn99": [9.55, 8.7, 5.04], "Pt106": [8.89, 3.56, 3.69]}}, {"charge": "0", "unpaired_electrons": 0, "carriers": "on or beside the defect", "lowest_of_the_charges_tried_at_fermi_levels": "above 2.63 eV", "formation_energy_in_r2scan_ev": 2.92, "bonds_of_the_added_Pt": "O at 2.06, O at 2.07, O at 2.24, Zn at 2.40, In at 2.63, In at 2.63 Å", "other_minima": [{"uncorrected_energy_over_this_in_hse06_ev": 0.96, "unpaired_electrons": 2, "carriers": "some away from the defect"}], "unpaired_electrons_tried_in_either_method": [0, 2], "starts": {"HSE06": 2, "r²SCAN": 13}, "largest_force_ev_per_angstrom": 0.021, "relaxed_positions_of_atoms_that_moved_over_0.15_angstrom": {"Ga1": [3.68, 10.6, 8.97], "Ga2": [4.57, 2.83, 1.3], "Ga3": [8.11, 0.53, 5.1], "Ga10": [0.42, 5.3, 10.51], "Ga11": [8.21, 3.61, 6.93], "Ga12": [8.95, 6.21, 2.59], "Ga13": [6.41, 7.76, 3.93], "Ga15": [8.44, 8.9, 1.62], "In18": [5.55, 10.69, 3.03], "In20": [1.65, 8.02, 6.95], "In24": [0.2, 4.14, 2.86], "In27": [0.54, 8.76, 2.58], "In29": [8.74, 3.81, 10.51], "In30": [10.35, 0.98, 1.05], "O31": [9.92, 9.11, 9.05], "O32": [10.59, 5.84, 3.4], "O34": [7.18, 9.88, 10.87], "O37": [9.26, 3.17, 8.39], "O39": [9.5, 8.17, 3.16], "O43": [6.66, 3.33, 3.76], "O44": [8.23, 0.4, 7.93], "O49": [4.92, 9.28, 4.57], "O53": [8.64, 2.37, 5.57], "O55": [10.06, 9.79, 1.3], "O57": [8.5, 5.28, 6.29], "O59": [7.01, 4.91, 10.2], "O66": [1.16, 6.95, 8.88], "O67": [7.53, 8.09, 5.41], "O69": [6.07, 9.16, 7.79], "O70": [5.93, 1.64, 1.39], "O71": [7.26, 6.13, 3.39], "O72": [4.4, 1.26, 3.8], "O73": [1.62, 9.57, 5.5], "O76": [7.61, 0.51, 3.33], "O78": [9.62, 10.67, 5.3], "O80": [1.63, 9.82, 8.37], "O81": [11.29, 1.69, 2.72], "O83": [4.53, 10.04, 1.38], "O84": [0.37, 4.17, 6.13], "O87": [8.93, 4.34, 1.96], "O89": [8.53, 1.76, 0.48], "O90": [0.19, 3.55, 0.78], "Zn93": [9.84, 1.19, 8.32], "Zn95": [7.56, 2.18, 2.26], "Zn96": [6.53, 0.82, 10.7], "Zn97": [2.52, 5.31, 8.28], "Zn99": [9.54, 8.72, 5.06], "Pt106": [8.9, 3.42, 3.82]}}, {"charge": "−1", "unpaired_electrons": 1, "carriers": "some spread over the cell", "bonds_of_the_added_Pt": "O at 2.08, O at 2.08, O at 2.27, Zn at 2.40, In at 2.62, In at 2.64 Å", "atoms_with_most_spin": [{"atom": "Pt106", "spin": 0.1}], "unpaired_electrons_tried_in_either_method": [1], "starts": {"HSE06": 2, "r²SCAN": 10}, "largest_force_ev_per_angstrom": 0.01, "relaxed_positions_of_atoms_that_moved_over_0.15_angstrom": {"Ga1": [3.69, 10.6, 8.97], "Ga2": [4.57, 2.83, 1.31], "Ga3": [8.11, 0.53, 5.1], "Ga10": [0.42, 5.31, 10.51], "Ga11": [8.21, 3.61, 6.93], "Ga12": [8.96, 6.22, 2.59], "Ga13": [6.41, 7.76, 3.93], "Ga15": [8.44, 8.9, 1.62], "In18": [5.55, 10.69, 3.03], "In20": [1.64, 8.03, 6.95], "In24": [0.2, 4.14, 2.86], "In27": [0.54, 8.74, 2.57], "In29": [8.74, 3.81, 10.51], "In30": [10.35, 0.97, 1.06], "O31": [9.92, 9.1, 9.05], "O32": [10.6, 5.85, 3.4], "O37": [9.26, 3.18, 8.39], "O39": [9.49, 8.17, 3.17], "O43": [6.65, 3.31, 3.76], "O44": [8.23, 0.41, 7.95], "O49": [4.93, 9.28, 4.57], "O53": [8.64, 2.36, 5.57], "O55": [10.06, 9.78, 1.3], "O57": [8.49, 5.28, 6.29], "O59": [7.01, 4.91, 10.19], "O66": [1.17, 6.95, 8.87], "O67": [7.53, 8.09, 5.41], "O69": [6.08, 9.16, 7.78], "O70": [5.93, 1.63, 1.4], "O71": [7.26, 6.13, 3.39], "O72": [4.39, 1.25, 3.8], "O73": [1.62, 9.57, 5.5], "O76": [7.62, 0.49, 3.33], "O78": [9.62, 10.67, 5.31], "O80": [1.63, 9.82, 8.38], "O81": [11.28, 1.69, 2.73], "O83": [4.53, 10.03, 1.38], "O84": [0.37, 4.17, 6.13], "O87": [8.94, 4.36, 1.94], "O89": [8.52, 1.77, 0.48], "O90": [0.19, 3.55, 0.78], "Zn93": [9.83, 1.2, 8.32], "Zn95": [7.56, 2.17, 2.27], "Zn96": [6.53, 0.83, 10.7], "Zn97": [2.51, 5.32, 8.27], "Zn99": [9.54, 8.72, 5.06], "Pt106": [8.91, 3.43, 3.81]}}]}